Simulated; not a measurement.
{"formula": "Ti2AlO", "space_group": "P6_3/mmc", "property": "relaxed structure and formation energy", "method": {"name": "r²SCAN", "program": "dft", "known_error": "On compounds other than oxides and halides in our tests, it missed measured formation enthalpies by 0.06 eV per atom and volumes by 1.6% on average. Its competing phases and elements may have used any of our builds. Put on one zero, their energies agreed within 0.13 meV per atom in nine of ten, but about one magnetic run in fifty ended in another state."}, "notes": ["A learned potential took the relaxation's first steps, and DFT finished it. No distortion of lower symmetry was looked for, except any that an order of spins or orbitals brings, so the crystal may be unstable against one.", "The hull is built from a list of measured and predicted phases of these elements, in the same method. Most of those were relaxed by a learned potential and then loosely by DFT, which in a few left the potential's cell as it was.", "In our tests the cohesive energies of 22 transition metals missed by 0.4 eV per atom on average, and a compound carries its elements' errors in proportion.", "The states at the Fermi level are averaged over about 0.1 eV.", "The formation energy is relative to ω-Ti (lower in r²SCAN than its usual form), fcc Al and O₂ molecules.", "Our list of phases has no other structure of this formula, so none was compared."], "values": {"formation_energy_eV_per_atom": -1.601, "energy_above_hull_meV_per_atom": 64, "cohesive_energy_eV_per_atom": 5.55, "band_gap_eV": 0.0, "states_at_fermi_level_per_eV_per_atom": 0.6, "unenhanced_sommerfeld_coefficient_mJ_per_K2_per_mol_of_atoms": 1.41, "density_g_per_cm3": 4.5, "volume_Å3_per_atom": 12.8, "magnetic_order": "none", "dimensions_of_bonding": 3, "is_polar": false, "nearest_neighbours_Å": {"Ti–O": 2.13, "Ti–Al": 2.77}, "neighbours": {"Ti": "3 O at 2.13 Å, 3 Al at 2.77 Å and 9 Ti (6 at 2.89 and 3 at 3.13 Å)", "Al": "6 Ti at 2.77 Å and 6 Al at 2.89 Å [anticuboctahedron]", "O": "6 Ti at 2.13 Å [OTi₆ octahedron, angles 85 to 95°]"}, "lowest_mixture_of_other_formulas": [{"formula": "Ti3Al2O", "space_group": "P4_132", "share_of_atoms": 0.75, "formation_energy_eV_per_atom": -1.285, "structure_is_from": "Alexandria"}, {"formula": "TiO", "space_group": "P-62m", "share_of_atoms": 0.25, "formation_energy_eV_per_atom": -2.804, "structure_is_from": "the Materials Project"}], "energy_above_that_mixture_meV_per_atom": 64}, "structure": {"cell": {"a": 2.892, "c": 14.132}, "sites": [["Ti", "4f", "1/3", "2/3", 0.5937], ["Al", "2c", "1/3", "2/3", 0.25], ["O", "2a", 0, 0, 0]], "relaxed_in": "r²SCAN", "before_relaxation": {"source": "a calculated one, made by putting other elements into a structure from the Materials Project or the Crystallography Open Database and relaxing it with the learned potential PET-OMat", "space_group": "P6_3/mmc", "cell": {"a": 2.926, "c": 14.036}, "sites": [["Ti", "4f", "1/3", "2/3", 0.5934], ["Al", "2c", "1/3", "2/3", 0.25], ["O", "2a", 0, 0, 0]]}}, "notes_on_the_results": {"notes": ["Through its 3 O, Ti shares edges with 3 Ti, and corners with 9 Ti (Ti–O–Ti 85 to 180°). That count leaves out Al.", "No lower state came from starting with parallel or opposed spins."]}, "run_times": {"relaxation_and_ground_state": ["r²SCAN single point, 9 runs (8 atoms): from 6 s (432 k-points, light settings) to 13 s (432 k-points, spin-polarised, light settings) on 4 vCPUs (AMD EPYC), summing to 84 s.", "r²SCAN single point, 2 runs (16 atoms, 216 k-points, spin-polarised, light settings): 10 s each on 16 vCPUs (AMD EPYC).", "r²SCAN relaxation (8 atoms, 507 k-points, 7 steps): 13 s on 4 vCPUs (AMD EPYC).", "r²SCAN single point with band energies (8 atoms, 588 k-points, bands at 192 k-points): 13 s on 4 vCPUs (AMD EPYC).", "Together these used 13 vCPU-minutes."]}}